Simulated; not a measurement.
{"material": "amorphous SiO₂/largely crystalline HfO₂ with an oxide layer of 50% Al and 50% Sc", "family": "dipole layers between amorphous silica and largely crystalline hafnia", "design": {"dopant": "Sc", "codopant": "Al", "share": 50}, "added_cations_1e14_per_cm2": {"Al": 3.63, "Sc": 3.63}, "method": "Learned potentials made this structure. NEP89 quenched the two films, and PET-MAD relaxed them, and then, with every mass set to 25 u, melted the middle of the stack at 5000 K, held it at 3200 K for 4.5 ps, cooled it to 1400 K in 9 ps and then to 100 K, and relaxed it. r²SCAN at 500 eV (PAW, Γ point, dipole correction) then relaxed it for up to 12 steps, towards 0.12 eV/Å. Atoms tagged 0 stayed where the potentials put them, and those tagged 2 moved as one body. The undoped stacks' and crystalline oxides' values were calculated beforehand in the DFT code, with the same PAW files. A threshold shift is the vacuum step of a blank, which is the same stack with a layer of HfO₂, less this stack's.", "check_against_measurements": "This method missed its check: for six elements, differences between mean shifts were 0.32 V off, where 0.25 was allowed and predicting no change gives 0.44. That supports a large change's direction, and not its size. The other quantities are unchecked. Measured with Al alone, in other stacks: +40 mV for each 10¹⁴/cm² (Suarez-Segovia et al., IEEE Electron Device Letters), and +0.12 V for 0.56 nm of its oxide (Zheng et al., IEEE Transactions on Electron Devices, 2022). Measured with Sc alone, in other stacks: −0.05 V for a whole film of its oxide, with fixed charge taken out (Adachi et al., ECS Transactions 11(4), 157, 2007).", "limits": "There is no silicon channel, gate metal or fixed charge, and the layer was put at the interface by hand. The potentials have no explicit long-range electrostatics. PET-MAD's energies favour large dipoles more than r²SCAN's do, so it probably exaggerates differences between layers. The slab's free faces can set its gap. The melt's height is fixed by an assumed volume for each oxide, which the added thickness mostly repeats.", "note": "This is one small glass. Its step scatters from glass to glass by 0.6 to 1.2 V, depending on the layer, so only the mean of many is a prediction. A state's shares are as the DFT code divides it among the atoms, and another division would give other shares.", "zero_of_the_shifts": "The blank only adds HfO₂ to HfO₂, which should shift nothing, yet its vacuum step lies 0.26 ± 0.05 V from that of the stack with no layer, for an unknown cause. So the zero of these shifts is unsure by about that much, and those from the blank were mostly more negative than the measured ones. This layer's mean shift is negative from the blank and positive from the stack with no layer, so the calculation doesn't show which way it moves a threshold.", "threshold_shift_of_all_cells_V": {"mean": -0.108, "standard_error": 0.071, "cells": 127, "mean_from_the_stack_with_no_layer": 0.156}, "r2SCAN": {"vacuum_step_hafnia_less_silica_eV": -2.629, "slab_gap_eV": 3.563, "highest_filled_state_shares": {"Si": 0.03, "O": 0.95, "Hf": 0.0, "Sc": 0.0, "Al": 0.01}, "lowest_empty_state_shares": {"Si": 0.0, "O": 0.39, "Hf": 0.6, "Sc": 0.01, "Al": 0.0}, "threshold_shift_V": 1.233, "largest_force_left_eV_per_angstrom": 0.225, "dopants": {"Al": {"effective_coordination_number": 4.04, "oxygen_bond_angstrom": 1.782, "share_of_its_oxygens_on_Si": 0.47, "share_of_its_oxygens_on_Hf": 0.47}, "Sc": {"effective_coordination_number": 4.32, "oxygen_bond_angstrom": 2.056, "share_of_its_oxygens_on_Si": 0.53, "share_of_its_oxygens_on_Hf": 0.53}}, "Si_O_Si_bridges": 40, "oxygens_on_one_Si": 16, "O_O_bonds": 0}, "structure_from_the_learned_potentials": {"cell_angstrom": [10.5, 10.5, 29.0], "elements": "Si O O Si O O O O O O O O O O Si O O O O Si O Si O Si O O O Si O O Si O Si Si O O O O O Si O O Si Si Si Si Si O O O O O O Si Si O O O Si Si Si Si O O O O O O Si Si O O O O Hf O O Hf Hf O O Hf O O O O O Hf Hf O O Hf Hf O O Hf O O O O O Hf O O O Hf Hf Hf O O Hf O O O Hf O O O O O O O O Hf O Hf Hf Hf Hf O O O O O O O O Hf Hf Hf Hf O O O O O O O O O Sc O Al Sc O Al Sc O Al O O O Sc Al", "tags": "10011111001101001000000010101101100110010001010000011001001111001111100122122122222111111222112121112121222112121222112211221121211122121222111111111111111111111111", "positions_angstrom": [[5.415, 5.015, 10.05], [6.033, 1.217, 6.512], [3.886, 8.082, 8.828], [2.984, 3.381, 11.243], [0.226, 10.091, 16.158], [0.885, 6.524, 12.051], [9.51, 0.513, 10.436], [6.742, 4.196, 10.583], [4.447, 2.524, 8.238], [1.002, 2.716, 5.475], [10.103, 0.583, 13.322], [5.511, 6.417, 10.845], [8.086, 0.843, 8.197], [1.431, 7.893, 9.919], [3.244, 1.565, 8.768], [6.092, 9.52, 8.044], [1.461, 4.007, 11.475], [9.304, 9.105, 8.246], [6.905, 5.936, 6.24], [1.547, 9.244, 6.078], [5.449, 5.414, 8.49], [9.769, 4.477, 8.707], [0.288, 3.91, 7.607], [2.596, 6.413, 6.202], [8.337, 2.567, 12.093], [10.462, 9.365, 5.799], [7.729, 9.19, 10.13], [6.982, 0.121, 7.214], [6.817, 5.631, 13.097], [3.977, 4.382, 10.406], [2.14, 1.703, 6.09], [9.264, 4.979, 11.889], [5.841, 6.72, 12.377], [4.805, 9.402, 9.015], [7.857, 9.764, 6.146], [9.022, 3.44, 9.675], [3.029, 8.223, 11.972], [8.753, 5.523, 8.017], [1.642, 5.239, 5.604], [1.015, 10.361, 13.11], [5.622, 3.816, 6.339], [9.032, 7.354, 6.183], [8.516, 5.862, 6.453], [5.696, 10.354, 14.958], [4.952, 2.414, 6.688], [1.822, 10.282, 15.893], [9.152, 8.893, 6.611], [4.192, 6.049, 6.182], [2.104, 0.169, 5.538], [2.278, 7.878, 5.496], [9.487, 4.816, 5.592], [2.838, 2.082, 10.242], [0.629, 9.126, 12.125], [5.515, 5.344, 6.855], [2.284, 7.912, 8.579], [5.273, 9.666, 10.552], [2.138, 6.531, 7.756], [2.01, 1.713, 7.726], [8.727, 10.214, 9.307], [1.524, 7.945, 11.521], [0.39, 5.196, 11.286], [8.224, 3.733, 11.064], [3.814, 0.082, 8.606], [1.738, 9.137, 7.682], [0.152, 5.403, 9.719], [2.224, 1.293, 15.557], [4.556, 6.692, 13.395], [2.21, 0.845, 12.746], [6.7, 9.48, 11.341], [0.465, 4.179, 6.017], [3.65, 2.209, 5.74], [7.325, 0.106, 12.268], [7.26, 10.08, 23.459], [2.012, 3.069, 23.476], [7.303, 8.335, 19.283], [2.012, 10.073, 23.464], [4.455, 6.566, 23.525], [2.051, 8.375, 19.351], [5.884, 3.069, 21.985], [9.699, 3.073, 23.522], [7.259, 3.076, 23.452], [0.639, 10.074, 21.992], [9.701, 6.576, 23.516], [1.962, 9.444, 14.419], [8.452, 8.354, 17.384], [8.867, 1.476, 17.544], [3.779, 4.4, 18.338], [4.994, 3.025, 17.292], [7.447, 4.785, 19.417], [2.012, 6.576, 23.475], [4.455, 3.064, 23.52], [0.641, 3.075, 22.001], [2.203, 4.98, 19.377], [8.845, 3.05, 19.682], [10.024, 4.824, 21.707], [4.703, 10.268, 18.057], [2.048, 8.321, 21.513], [0.821, 10.074, 19.829], [5.69, 8.356, 17.914], [6.082, 10.131, 19.815], [7.296, 8.323, 21.508], [7.516, 8.011, 15.583], [10.023, 8.325, 21.701], [0.539, 8.229, 18.039], [2.051, 4.826, 21.52], [8.554, 8.324, 23.09], [3.304, 1.316, 23.098], [7.529, 1.355, 19.469], [3.38, 9.929, 19.606], [7.298, 4.831, 21.503], [2.204, 1.172, 19.442], [4.455, 10.066, 23.523], [8.556, 6.628, 19.476], [9.701, 10.074, 23.515], [8.551, 1.324, 23.086], [7.295, 1.324, 21.501], [3.815, 1.682, 18.393], [6.097, 6.505, 19.799], [10.023, 1.327, 21.702], [4.768, 1.317, 21.701], [4.359, 3.507, 15.519], [0.802, 4.823, 17.951], [4.773, 4.82, 21.71], [3.304, 8.316, 23.098], [6.267, 3.05, 19.874], [4.882, 6.348, 17.908], [8.551, 4.824, 23.09], [10.09, 10.056, 17.999], [5.886, 10.07, 21.99], [1.213, 3.103, 19.822], [8.561, 10.039, 19.4], [6.172, 4.711, 17.825], [2.048, 1.329, 21.513], [4.772, 8.318, 21.707], [8.786, 4.68, 17.682], [7.261, 6.575, 23.469], [6.343, 1.251, 17.832], [0.642, 6.574, 21.998], [5.89, 6.57, 21.995], [3.307, 4.817, 23.103], [10.207, 3.091, 18.251], [6.792, 6.163, 15.915], [2.75, 9.649, 17.156], [8.665, 7.375, 14.21], [7.287, 0.119, 15.318], [6.398, 8.236, 12.382], [3.295, 6.82, 19.069], [4.845, 0.596, 16.122], [4.076, 6.337, 16.163], [0.89, 6.565, 19.894], [4.986, 5.33, 14.817], [8.92, 4.69, 14.87], [8.89, 0.895, 12.071], [3.85, 8.702, 13.592], [4.79, 0.143, 13.649], [7.803, 4.631, 16.17], [10.032, 6.509, 18.21], [3.645, 3.203, 12.69], [8.554, 5.716, 13.554], [0.767, 1.352, 18.075], [5.648, 8.72, 15.042], [6.953, 3.062, 16.086], [3.419, 1.761, 14.021], [7.511, 1.465, 16.422]]}, "structure_after_r2SCAN": {"cell_angstrom": [10.5, 10.5, 29.0], "elements": "Si O O Si O O O O O O O O O O Si O O O O Si O Si O Si O O O Si O O Si O Si Si O O O O O Si O O Si Si Si Si Si O O O O O O Si Si O O O Si Si Si Si O O O O O O Si Si O O O O Hf O O Hf Hf O O Hf O O O O O Hf Hf O O Hf Hf O O Hf O O O O O Hf O O O Hf Hf Hf O O Hf O O O Hf O O O O O O O O Hf O Hf Hf Hf Hf O O O O O O O O Hf Hf Hf Hf O O O O O O O O O Sc O Al Sc O Al Sc O Al O O O Sc Al", "tags": "10011111001101001000000010101101100110010001010000011001001111001111100122122122222111111222112121112121222112121222112211221121211122121222111111111111111111111111", "positions_angstrom": [[5.436, 4.965, 10.023], [6.033, 1.217, 6.512], [3.886, 8.082, 8.828], [2.964, 3.389, 11.248], [0.295, 9.727, 16.063], [0.822, 6.477, 12.058], [9.502, 0.476, 10.445], [6.701, 4.056, 10.55], [4.447, 2.524, 8.238], [1.002, 2.716, 5.475], [10.082, 0.497, 13.338], [5.655, 6.366, 10.788], [8.086, 0.843, 8.197], [1.354, 7.837, 9.868], [3.244, 1.565, 8.768], [6.092, 9.52, 8.044], [1.44, 3.973, 11.51], [9.304, 9.105, 8.246], [6.905, 5.936, 6.24], [1.547, 9.244, 6.078], [5.449, 5.414, 8.49], [9.769, 4.477, 8.707], [0.288, 3.91, 7.607], [2.596, 6.413, 6.202], [8.294, 2.471, 12.056], [10.462, 9.365, 5.799], [7.736, 9.144, 10.14], [6.982, 0.121, 7.214], [6.684, 5.44, 13.102], [3.982, 4.409, 10.475], [2.14, 1.703, 6.09], [9.21, 4.87, 11.888], [5.826, 6.616, 12.35], [4.805, 9.402, 9.015], [7.857, 9.764, 6.146], [9.021, 3.398, 9.637], [2.969, 8.146, 11.851], [8.753, 5.523, 8.017], [1.642, 5.239, 5.604], [0.99, 10.283, 13.043], [5.622, 3.816, 6.339], [9.032, 7.354, 6.183], [8.516, 5.862, 6.453], [5.689, 10.081, 14.853], [4.952, 2.414, 6.688], [1.867, 10.015, 15.798], [9.152, 8.893, 6.611], [4.192, 6.049, 6.182], [2.104, 0.169, 5.538], [2.278, 7.878, 5.496], [9.487, 4.816, 5.592], [2.873, 2.088, 10.265], [0.565, 9.072, 12.055], [5.515, 5.344, 6.855], [2.284, 7.912, 8.579], [5.276, 9.631, 10.562], [2.138, 6.531, 7.756], [2.01, 1.713, 7.726], [8.714, 10.196, 9.302], [1.448, 7.878, 11.46], [0.334, 5.14, 11.312], [8.2, 3.627, 11.013], [3.814, 0.082, 8.606], [1.738, 9.137, 7.682], [0.133, 5.367, 9.752], [2.237, 1.053, 15.515], [4.45, 6.512, 13.214], [2.148, 0.81, 12.659], [6.696, 9.399, 11.347], [0.465, 4.179, 6.017], [3.65, 2.209, 5.74], [7.328, 0.0, 12.305], [7.406, 9.622, 23.321], [2.158, 2.611, 23.338], [7.393, 7.914, 19.146], [2.159, 9.616, 23.326], [4.602, 6.108, 23.387], [2.178, 7.885, 19.216], [6.031, 2.611, 21.847], [9.846, 2.615, 23.384], [7.406, 2.618, 23.314], [0.786, 9.616, 21.854], [9.848, 6.118, 23.378], [1.992, 9.319, 14.256], [8.545, 8.158, 17.304], [8.957, 1.06, 17.444], [3.918, 3.956, 18.097], [5.063, 2.505, 17.068], [7.541, 4.36, 19.278], [2.158, 6.118, 23.337], [4.602, 2.606, 23.382], [0.788, 2.617, 21.863], [2.372, 4.533, 19.183], [9.001, 2.601, 19.595], [10.171, 4.366, 21.569], [4.806, 9.83, 17.935], [2.195, 7.864, 21.375], [0.949, 9.589, 19.701], [5.81, 7.976, 17.739], [6.186, 9.67, 19.695], [7.443, 7.865, 21.37], [7.454, 7.795, 15.595], [10.169, 7.867, 21.563], [0.658, 7.761, 17.89], [2.198, 4.368, 21.382], [8.701, 7.866, 22.952], [3.45, 0.858, 22.96], [7.676, 0.925, 19.342], [3.495, 9.45, 19.444], [7.444, 4.374, 21.366], [2.31, 0.714, 19.305], [4.601, 9.608, 23.385], [8.686, 6.218, 19.288], [9.848, 9.616, 23.378], [8.698, 0.866, 22.949], [7.441, 0.867, 21.363], [3.942, 1.251, 18.328], [6.23, 6.046, 19.634], [10.17, 0.869, 21.565], [4.915, 0.859, 21.563], [4.391, 3.012, 15.296], [0.941, 4.367, 17.798], [4.92, 4.362, 21.572], [3.45, 7.858, 22.96], [6.407, 2.615, 19.757], [5.037, 5.853, 17.511], [8.698, 4.366, 22.952], [10.162, 9.557, 17.907], [6.032, 9.612, 21.852], [1.368, 2.668, 19.679], [8.694, 9.631, 19.381], [6.309, 4.175, 17.628], [2.194, 0.871, 21.375], [4.918, 7.86, 21.569], [8.882, 4.21, 17.585], [7.408, 6.117, 23.331], [6.465, 0.772, 17.731], [0.789, 6.117, 21.86], [6.037, 6.112, 21.857], [3.453, 4.359, 22.965], [10.318, 2.639, 18.134], [6.898, 5.978, 16.186], [2.855, 9.337, 16.964], [8.56, 7.122, 14.203], [7.299, -0.307, 15.24], [6.353, 8.146, 12.398], [3.412, 6.386, 18.728], [4.906, 0.381, 16.032], [4.132, 5.716, 15.841], [1.045, 6.097, 19.756], [4.549, 4.704, 14.208], [8.767, 4.403, 14.825], [8.878, 0.814, 12.074], [3.838, 8.51, 13.46], [4.775, -0.057, 13.567], [7.711, 4.262, 16.177], [10.177, 6.023, 18.059], [3.609, 3.271, 12.756], [8.432, 5.479, 13.561], [0.848, 0.894, 17.989], [5.52, 8.464, 15.003], [7.002, 2.596, 15.932], [3.406, 1.54, 13.983], [7.614, 1.043, 16.321]]}, "run_times": ["melt and quench of 2 cells with the learned potential PET-MAD, 64 runs (164 atoms): 2,060 to 5,225 s each on 4 vCPUs (AMD EPYC, Intel Xeon).", "r²SCAN relaxation, 128 runs (164 atoms): 98 to 963 s each on 16 vCPUs (AMD EPYC, Intel Xeon).", "HSE06 single point, 4 runs (164 atoms): 377 to 1,376 s each on 16 vCPUs (AMD EPYC, Intel Xeon)."]}